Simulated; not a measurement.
{"material": "amorphous Al₆₂Si₂₉Hf₉ oxide", "family": "amorphous high-κ oxides", "design": {"base": "Al", "second": "Hf", "second_percent": 9, "third": "Si", "third_percent": 29, "fourth": null, "fourth_percent": 0, "nitrogen": 0}, "nominal_atomic_percent": {"Al": 23.05, "Hf": 3.35, "O": 62.83, "Si": 10.78}, "method": "One cell of this glass, which learned potentials quenched from the melt and DFT then relaxed. One cell's values scatter about the glass's. Springs kept the hot anions from pairing. So fast a quench leaves more disorder than a real glass has, and the composition may really crystallise or unmix. VASP then calculated the cells in r²SCAN+rVV10 at one k-point, without spin. A cell counts as relaxed if no force is over 0.15 eV/Å. A learned potential proposes how the ions follow a strain or a field, and directions in which it slides are pinned. That can leave one cell's modulus a fifth too high. The moduli are Voigt's averages, an upper bound. Neighbours are counted within 1.32 times the cation's usual distance to its three nearest anions, and their means are over the cations. The mean bond length averages each kind of bond's median. The formation energy is from the elements' crystals and molecules, whose runs had their own cutoff and k-meshes, with no correction. The electrons' responses are plain r²SCAN's. The spectrum is of independent electrons on a finer mesh, with the empty bands raised by HSE06's shift. Tauc's line is fitted where α is 30,000 to 200,000 per cm, and no gap is given where it ends well below the cells' lowest transitions. The index is at 633 nm, from ε∞ in a finite field, with that spectrum's dispersion.", "check_against_measurements": {"summary": "Against measurements on dense films and bulk glasses of oxides and oxynitrides, this method's mean error, and its root-mean-square error in a change, were: density 1% low and 5% (45 cases); Young's modulus 18% low and 21% (29 cases); index 1% high and 3% (34 cases); dielectric constant κ 3% low and 37% (76 cases); Tauc gap 13% low and 23% (31 cases, and 1 with no value). Over amorphous materials of all sorts, they were 1% high and 2% for 50 bond lengths, and 1% high and 13% for 53 coordination numbers. No formation energy or thermal conductivity was compared.", "properties": {"density": {"bar": "met", "least_change_taken_as_resolved": "12%"}, "Young's modulus": {"bar": "missed, with an error in a change of 21% (23% among films), against a bar of 11% and 64% for predicting no change", "least_change_taken_as_resolved": "26%"}, "refractive index": {"bar": "missed, with an error in a change of 4.1% among films, against a bar of 3.5% and 19% for predicting no change", "least_change_taken_as_resolved": "7%"}, "dielectric constant κ": {"bar": "missed, with an error in a change of 37% (45% among films), against a bar of 15% and 90% for predicting no change", "least_change_taken_as_resolved": "57%"}, "Tauc gap": {"bar": "missed, with an error in a change of 23%, against a bar of 9% and 39% for predicting no change", "least_change_taken_as_resolved": "26%"}, "mean bond length": {"bar": "missed, with an error in a change of 2.7% among films, against a bar of 2% and 22% for predicting no change", "least_change_taken_as_resolved": "4%"}, "mean coordination number": {"bar": "missed, with an error in a change of 13% (15% among films), against a bar of 10% and 69% for predicting no change", "least_change_taken_as_resolved": "17%"}}}, "atoms_in_the_cell": {"Al": 22, "Hf": 4, "O": 63, "Si": 11}, "density_g_per_cm3": 3.416, "youngs_modulus_gpa": 79.447, "mean_coordination": 4.324, "mean_bond_length_angstrom": 1.779, "formation_energy_ev_per_atom": -3.148, "static_dielectric_constant": 6.824, "refractive_index": 1.624, "tauc_gap_ev": 6.173, "bulk_modulus_gpa": 67.324, "shear_modulus_gpa": 30.479, "electronic_dielectric_constant": 2.596, "hse06_gap_between_levels_at_gamma_ev": 5.171, "failures": [], "structure_from_the_learned_potential": {"cubic_cell_side_angstrom": 10.834, "positions_angstrom": {"Al": [[9.164, 5.873, 0.026], [6.427, 10.05, 9.796], [0.161, 1.107, 8.518], [7.907, 2.632, 4.821], [3.024, 9.639, 6.182], [2.866, 2.361, 9.856], [8.946, 3.231, 1.451], [10.81, 8.628, 6.755], [5.702, 6.939, 2.836], [0.522, 7.704, 1.294], [4.777, 0.827, 8.007], [0.664, 4.902, 10.667], [0.364, 2.291, 4.501], [0.48, 1.678, 1.075], [9.804, 4.506, 5.319], [2.58, 2.445, 2.41], [9.439, 9.789, 2.41], [6.006, 4.418, 4.86], [10.46, 7.09, 3.89], [7.103, 5.619, 7.102], [8.007, 5.171, 2.897], [4.353, 7.627, 0.016]], "Hf": [[2.89, 7.909, 3.359], [1.562, 8.371, 9.167], [9.876, 10.276, 10.432], [8.146, 0.02, 7.395]], "O": [[4.353, 7.332, 1.812], [8.285, 4.878, 1.16], [6.05, 10.462, 8.132], [8.204, 1.813, 0.833], [6.084, 0.309, 3.449], [10.498, 4.946, 6.828], [8.512, 6.341, 7.72], [10.449, 0.073, 1.525], [1.266, 6.423, 3.301], [8.331, 3.393, 3.148], [7.636, 4.327, 5.679], [2.757, 5.572, 5.087], [1.724, 9.023, 7.165], [10.081, 5.164, 9.491], [9.305, 5.751, 4.008], [5.681, 2.289, 7.658], [10.754, 1.295, 10.244], [9.63, 2.705, 5.18], [4.977, 7.764, 4.195], [1.682, 1.95, 8.206], [0.108, 7.809, 5.286], [4.293, 6.038, 10.171], [6.449, 6.921, 6.167], [8.3, 7.26, 10.483], [2.7, 9.418, 4.491], [0.929, 1.903, 2.901], [10.712, 6.089, 0.94], [6.103, 0.349, 0.182], [0.145, 8.589, 10.675], [5.777, 2.384, 1.781], [6.05, 8.504, 10.732], [3.844, 1.023, 9.414], [0.021, 7.339, 8.05], [1.767, 6.329, 9.903], [3.803, 1.702, 3.358], [10.626, 3.412, 0.937], [4.418, 8.691, 6.581], [7.577, 0.986, 5.528], [6.301, 5.379, 3.42], [3.305, 8.671, 9.944], [6.666, 9.417, 5.404], [10.171, 8.187, 2.561], [1.982, 8.469, 1.799], [1.187, 1.348, 5.69], [7.213, 7.339, 2.09], [8.17, 10.118, 9.37], [9.432, 1.378, 7.835], [0.62, 4.113, 4.475], [2.953, 5.485, 7.776], [9.345, 9.564, 6.736], [8.588, 10.269, 3.771], [4.093, 3.698, 9.225], [2.931, 3.222, 6.281], [2.022, 4.005, 10.051], [4.942, 4.814, 6.095], [2.265, 1.951, 0.737], [6.421, 4.759, 8.399], [8.352, 9.45, 1.035], [3.469, 0.557, 6.703], [0.294, 10.161, 8.796], [2.637, 4.177, 2.757], [6.065, 2.738, 4.356], [6.415, 2.876, 10.148]], "Si": [[10.011, 5.94, 7.984], [6.614, 1.81, 0.494], [5.685, 3.422, 8.816], [2.335, 1.789, 6.699], [5.375, 1.753, 3.208], [3.099, 5.234, 9.428], [1.84, 4.983, 3.869], [7.475, 8.12, 0.688], [7.213, 10.602, 4.473], [3.38, 4.781, 6.403], [5.621, 8.178, 5.687]]}}, "structure_relaxed_by_dft": {"cubic_cell_side_angstrom": 10.846, "positions_angstrom": {"Al": [[9.187, 5.887, 0.034], [6.433, 10.054, 9.792], [0.154, 1.105, 8.53], [7.918, 2.63, 4.822], [3.022, 9.641, 6.191], [2.864, 2.364, 9.869], [8.962, 3.235, 1.457], [10.811, 8.648, 6.787], [5.719, 6.947, 2.834], [0.53, 7.712, 1.302], [4.774, 0.822, 8.01], [0.664, 4.899, 10.675], [0.359, 2.297, 4.505], [0.485, 1.676, 1.073], [9.802, 4.514, 5.327], [2.58, 2.454, 2.411], [9.463, 9.805, 2.418], [6.021, 4.429, 4.86], [10.471, 7.107, 3.906], [7.117, 5.625, 7.107], [8.024, 5.183, 2.897], [4.367, 7.637, 0.015]], "Hf": [[2.916, 7.919, 3.349], [1.561, 8.376, 9.185], [9.888, 10.284, 10.449], [8.151, 0.038, 7.411]], "O": [[4.375, 7.339, 1.805], [8.309, 4.885, 1.163], [6.052, 10.472, 8.131], [8.213, 1.816, 0.842], [6.076, 0.311, 3.465], [10.504, 4.955, 6.837], [8.518, 6.354, 7.734], [10.468, 0.078, 1.532], [1.267, 6.447, 3.318], [8.343, 3.401, 3.151], [7.651, 4.339, 5.687], [2.745, 5.575, 5.1], [1.723, 9.025, 7.179], [10.091, 5.179, 9.504], [9.318, 5.76, 4.009], [5.689, 2.279, 7.673], [10.779, 1.283, 10.259], [9.637, 2.709, 5.184], [4.981, 7.757, 4.198], [1.678, 1.945, 8.216], [0.06, 7.794, 5.334], [4.296, 6.042, 10.189], [6.453, 6.92, 6.171], [8.332, 7.279, 10.5], [2.693, 9.411, 4.502], [0.927, 1.922, 2.899], [10.737, 6.097, 0.939], [6.118, 0.344, 0.167], [0.154, 8.604, 10.7], [5.772, 2.373, 1.776], [6.071, 8.512, 10.734], [3.844, 1.028, 9.418], [0.012, 7.354, 8.08], [1.769, 6.332, 9.907], [3.8, 1.719, 3.374], [10.639, 3.412, 0.92], [4.426, 8.703, 6.585], [7.576, 0.989, 5.538], [6.322, 5.392, 3.423], [3.319, 8.672, 9.942], [6.674, 9.413, 5.393], [10.199, 8.206, 2.573], [2.005, 8.461, 1.782], [1.176, 1.347, 5.696], [7.232, 7.35, 2.089], [8.18, 10.132, 9.378], [9.436, 1.397, 7.853], [0.611, 4.119, 4.48], [2.962, 5.483, 7.784], [9.355, 9.598, 6.744], [8.588, 10.3, 3.76], [4.099, 3.698, 9.241], [2.926, 3.218, 6.292], [2.024, 4.008, 10.053], [4.941, 4.803, 6.085], [2.274, 1.959, 0.738], [6.413, 4.765, 8.391], [8.376, 9.464, 1.04], [3.462, 0.549, 6.712], [0.281, 10.17, 8.796], [2.635, 4.189, 2.763], [6.081, 2.75, 4.35], [6.431, 2.882, 10.159]], "Si": [[10.019, 5.952, 7.996], [6.623, 1.809, 0.492], [5.691, 3.425, 8.826], [2.329, 1.784, 6.706], [5.375, 1.759, 3.215], [3.105, 5.236, 9.438], [1.829, 4.997, 3.875], [7.493, 8.137, 0.688], [7.216, 10.615, 4.48], [3.381, 4.778, 6.406], [5.626, 8.177, 5.688]]}}, "run_times": ["melt and quench on the learned potential PET-MAD-S 1.6 (with VASP's single points, to correct its pressure), 6 runs (97 to 102 atoms): 6,472 to 7,881 s each on 4 vCPUs (AMD EPYC).", "r²SCAN+rVV10 relaxation in VASP, 6 runs (97 to 102 atoms): 178 to 663 s each on 16 vCPUs (AMD EPYC, Intel Xeon).", "r²SCAN response to a field in VASP, 4 runs (100 to 102 atoms): 540 to 1,132 s each on 16 vCPUs (AMD EPYC, Intel Xeon).", "r²SCAN+rVV10 force constants in VASP, 4 runs (100 to 102 atoms): 411 to 706 s each on 16 vCPUs (AMD EPYC, Intel Xeon).", "r²SCAN+rVV10 elastic constants in VASP, 6 runs (97 to 102 atoms): 766 to 1,326 s each on 16 vCPUs (AMD EPYC, Intel Xeon).", "HSE06 levels in VASP, 4 runs (100 to 102 atoms): 146 to 168 s each on 16 vCPUs (AMD EPYC).", "r²SCAN optical spectrum in VASP, 4 runs (100 to 102 atoms): 428 to 563 s each on 16 vCPUs (AMD EPYC, Intel Xeon)."]}